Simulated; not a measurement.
{"formula": "MnGa2Br4Cl4", "space_group": "C2/m", "property": "magnetic ordering temperature, exchange couplings and magnons", "method": {"name": "r²SCAN+U+rVV10 (U = 1.7 eV on Mn) fit to collinear orders' energies, with a classical Monte Carlo", "program": "The DFT code and UppASD 6.0.2", "known_error": "On oxides and fluorides with a U it was mostly too low, and came within a quarter of the measured ordering temperature for 7 of 9 in our first test but only 1 of 11 in a second, where it gave 0.1 to 2 times the measured one, and it was far too high for a ferromagnetic iodide."}, "notes": ["The couplings are from the energies of collinear orders, with the relaxed crystal held. 10 runs were made, in cells of up to 22 atoms. The k-meshes have 16 to 18 points.", "The magnons are from linear spin-wave theory without anisotropy.", "The Curie–Weiss temperature is much rougher than an ordering temperature, and can have the wrong sign where couplings compete.", "A coupling's neighbours are the number of such pairs that an atom of its first site has, on average.", "With the same couplings, quantum spins S would have mean-field and Curie–Weiss temperatures (S + 1)/S times as large as these classical ones.", "With a U the couplings and magnons may still be too strong. Classical spins order too low, which can hide that in the temperature.", "The remaining notes are on the crystal's structure and ground state.", "In our tests on five chlorides and bromides, the gap in r²SCAN with a U was up to 1.5 eV too narrow.", "r²SCAN+U+rVV10 can choose the wrong magnetic order, or give one to a crystal that really has none."], "caution": "The crystal's structure or ground state is in some doubt; see the notes after the results.", "values": {"neel_temperature_K": 1.7, "mean_field_temperature_K": 2.4, "curie_weiss_temperature_K": -2.4, "model_keeps_the_order": true, "magnon_bandwidth_meV": 0.24, "fastest_magnon_speed_km_per_s": 0.18, "slowest_magnon_speed_km_per_s": 0.11, "mean_spins_with_what_they_induce_μB": {"Mn": 5.0}, "chief_couplings": [{"pair": "Mn–Mn", "distance_Å": 6.17, "neighbours": 2, "spins": "opposed", "J_meV": -0.13}, {"pair": "Mn–Mn", "distance_Å": 7.49, "neighbours": 4, "spins": "opposed", "J_meV": -0.09}]}, "structure": {"cell": {"a": 12.551, "b": 8.176, "c": 6.169, "beta": 92.69}, "sites": [["Mn", "2a", 0, 0, 0], ["Ga", "4i", 0.1858, 0, 0.6313], ["Br", "4i", 0.1841, 0, 0.2517], ["Br", "4i", 0.3595, 0, 0.755], ["Cl", "8j", 0.0889, 0.205, 0.7566]], "relaxed_in": "r²SCAN+U+rVV10 (U = 1.7 eV on Mn)", "starting_structure": "a calculated one from the Open Quantum Materials Database"}, "ground_state": {"method": "r²SCAN+U+rVV10", "program": "dft", "energy_above_hull_meV_per_atom": 7, "magnetic_order": "antiferromagnetic"}, "notes_on_the_results": {"notes": ["They are fitted to E = −Σ J e·e over pairs of unit vectors, so a positive J favours parallel spins. There are 3 couplings, out to 8.2 Å, which take in those of longer bonds. Of the couplings, 1 is too small to tell from none, and taken as none. The fit misses the energies by 0.00 meV per spin, where those energies span 0.62 meV per spin.", "All of one atom's couplings add up to: Mn +0.61 meV. In such a sum each counts as positive where it favours this order. In the model, parallel spins lie 0.61 meV per spin above this order, with the structure held.", "In the model this order is stable against every small turn, so no spiral, canting or other order lies lower.", "The remaining notes are on the crystal's structure and ground state.", "The crystal's relaxation moved far from the starting structure."]}, "run_times": {"this_property": ["r²SCAN+U+rVV10 single point, 10 runs (22 atoms, spin-polarised): from 5 s to 30 s (both of those: 18 k-points) on 16 vCPUs, summing to 93 s.", "UppASD, classical Heisenberg Monte Carlo temperature scan with the model's ground state and spin waves (2 spins and 6 couplings per cell, supercells of some thousands of spins): 18 s on 16 vCPUs (Intel Xeon).", "Together these used 30 vCPU-minutes."]}}